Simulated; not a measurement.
{"formula": "K5TlF8", "space_group": "I-4", "property": "relaxed structure and formation energy", "method": {"name": "r²SCAN", "program": "dft", "known_error": "On oxides and halides in our tests, it missed measured formation enthalpies by 0.07 eV per atom and volumes by 1% on average. Its competing phases and elements may have used any of our builds. Put on one zero, their energies agreed within 0.13 meV per atom in nine of ten, but about one magnetic run in fifty ended in another state."}, "notes": ["A learned potential took the relaxation's first steps, and DFT finished it. No distortion of lower symmetry was looked for, except any that an order of spins or orbitals brings, so the crystal may be unstable against one.", "The values with spin–orbit coupling rest on a further run, with no atom moved. All the others leave it out.", "The hull is built from a list of measured and predicted phases of these elements, in the same method. Most of those were relaxed by a learned potential and then loosely by DFT, which in a few left the potential's cell as it was.", "Without spin–orbit coupling, which lowers free atoms of Tl, Pb, Bi and Po, the cohesive energy is too high.", "A label such as K1 counts that element's sites, in the structure's order.", "The formation energy is relative to bcc K, hcp Tl and F₂ molecules.", "Our list of phases has no other structure of this formula, so none was compared.", "The gap of a halide in r²SCAN is typically 25 to 35% too narrow, by our tests."], "values": {"formation_energy_eV_per_atom": -2.709, "energy_above_hull_meV_per_atom": 30, "cohesive_energy_eV_per_atom": 3.66, "band_gap_eV": 3.68, "gap_is_direct": true, "least_direct_gap_eV": 3.68, "density_g_per_cm3": 4.16, "volume_Å3_per_atom": 15.75, "magnetic_order": "none", "formation_energy_with_spin_orbit_eV_per_atom": -2.699, "band_gap_with_spin_orbit_eV": 3.68, "least_direct_gap_with_spin_orbit_eV": 3.7, "dimensions_of_bonding": 3, "is_polar": false, "nearest_neighbours_Å": {"Tl–F": 2.26, "K–F": 2.57}, "neighbours": {"K1": "8 F (4 at 2.62 and 4 at 2.93 Å)", "K2": "8 F at 2.57 to 2.90 Å", "Tl": "8 F (4 at 2.26 and 4 at 2.40 Å)", "F1": "1 Tl at 2.40 Å and 5 K at 2.60 to 2.78 Å", "F2": "1 Tl at 2.26 Å and 5 K at 2.57 to 2.93 Å"}, "shortest_distances_of_other_pairs_Å": {"K–K": 3.4, "K–Tl": 3.58}, "lowest_mixture_of_other_formulas": [{"formula": "K2TlF5", "space_group": "Pnma", "share_of_atoms": 0.571, "formation_energy_eV_per_atom": -2.596, "structure_is_from": "Alexandria"}, {"formula": "KF", "space_group": "Fm-3m", "share_of_atoms": 0.429, "formation_energy_eV_per_atom": -2.929, "structure_is_from": "the Materials Project"}], "energy_above_that_mixture_meV_per_atom": 30}, "structure": {"cell": {"a": 7.588, "c": 7.658}, "sites": [["K", "2a", 0, 0, 0], ["K", "8g", 0.1163, 0.2515, 0.6395], ["Tl", "2c", 0, 0.5, 0.25], ["F", "8g", 0.0652, 0.3383, 0.9882], ["F", "8g", 0.072, 0.2169, 0.3089]], "relaxed_in": "r²SCAN", "before_relaxation": {"source": "a calculated one from the Alexandria database", "space_group": "I-4", "cell": {"a": 7.77, "c": 7.811}, "sites": [["K", "2a", 0, 0, 0], ["K", "8g", 0.1208, 0.2535, 0.6359], ["Tl", "2c", 0, 0.5, 0.25], ["F", "8g", 0.0647, 0.3367, 0.9838], ["F", "8g", 0.0675, 0.2198, 0.3081]]}}, "notes_on_the_results": {"notes": ["No moments survive from a start with parallel spins.", "The band gap is direct, at Γ. The valence bands are as high at the zone-boundary point k = (0, 0, 1), to within 0.01 eV. Here k is in the reciprocal axes of the conventional cell."]}, "run_times": {"relaxation_and_ground_state": ["The learned potential PET-MAD, first guess at the structure, which DFT may not use (14 atoms): 10 s on 4 vCPUs (Intel Xeon).", "r²SCAN single point, 3 runs (14 atoms): from 12 s (3×3×3 k-mesh) to 31 s (192 k-points) on 4 vCPUs (Intel Xeon), summing to 66 s.", "r²SCAN relaxation (14 atoms, 45 k-points, 4 steps): 19 s on 4 vCPUs (Intel Xeon).", "r²SCAN single point with band energies, 2 runs (14 atoms, 45 k-points): 11 s (bands at 6 k-points) and 30 s (bands at 42 k-points) on 4 vCPUs (Intel Xeon).", "r²SCAN+SOC single point with band energies (14 atoms, 3×3×3 k-mesh, bands at 10 k-points): 15 s on 16 vCPUs (Intel Xeon).", "Together these used 13 vCPU-minutes."]}}